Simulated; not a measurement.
{"formula": "NH4Zn4(NH3)(PO4)3", "space_group": "P-1", "property": "surface energy and band edges", "of": {"face": "(0 1 1)", "termination": "half a plane of O, with H (out of H2ZnO2) at 0.50 Å, NHPO at 1.48 Å, Zn at 1.62 Å, HZnO2 (out of H2ZnO2) at 2.17 Å, O at 2.40 Å, half a plane of O at 2.75 Å and Zn at 2.90 Å beneath it as cut"}, "method": {"name": "r²SCAN on a slab", "program": "dft"}, "notes": ["The cut isn't flat, but goes round some atoms.", "The cut breaks 6.4 Zn–O (1.94 to 2.00 Å) bonds per nm², besides 4.2 H···O (2.10 to 2.22 Å) hydrogen bonds, for the two new faces together.", "The slab is bare and stoichiometric. A learned potential (PET-OMat) chose its cut and starting positions, from which r²SCAN relaxed it, with its middle held.", "The remaining notes are on the crystal's structure and ground state.", "The gap in r²SCAN is typically 20 to 30% too narrow, by our tests."], "caution": "Some of these results are doubtful; see the notes after them.", "values": {"surface_energy_J_per_m2": null, "ionisation_energy_eV": null, "electron_affinity_eV": null}, "structure": {"cell": {"a": 5.18, "b": 7.979, "c": 15.908, "alpha": 94.11, "beta": 92.96, "gamma": 108.45}, "sites": [["Zn", "2i", 0.091, 0.4248, 0.1147], ["Zn", "2i", 0.1771, 1.0048, 0.892], ["Zn", "2i", 0.2145, 0.8348, 0.5401], ["Zn", "2i", 0.3852, 0.3643, 0.3702], ["P", "2i", 0.1788, 0.7581, 0.7267], ["P", "2i", 0.2141, 0.7974, 0.0516], ["P", "2i", 0.3696, 0.2421, 0.5621], ["O", "2i", 0.0164, 0.736, 0.6381], ["O", "2i", 0.0128, 0.6298, 0.081], ["O", "2i", 0.0333, 0.5966, 0.7727], ["O", "2i", 0.0637, 0.2096, 0.549], ["O", "2i", 0.15, 0.7939, 0.9539], ["O", "2i", 0.1769, 0.9632, 0.0967], ["O", "2i", 0.1804, 0.9338, 0.7732], ["O", "2i", 0.431, 0.0726, 0.585], ["O", "2i", 0.4725, 0.7654, 0.7123], ["O", "2i", 0.4884, 0.7087, 0.5221], ["O", "2i", 0.5014, 0.3859, 0.6337], ["O", "2i", 0.5087, 0.797, 0.0672], ["N", "2i", 0.171, 0.8496, 0.2783], ["N", "2i", 0.4551, 0.4005, 0.1104], ["H", "2i", 0.023, 0.9089, 0.2841], ["H", "2i", 0.0862, 0.7145, 0.2698], ["H", "2i", 0.2713, 0.8971, 0.2269], ["H", "2i", 0.3087, 0.8835, 0.3315], ["H", "2i", 0.3963, 0.4856, 0.9003], ["H", "2i", 0.4542, 0.3058, 0.0638], ["H", "2i", 0.4887, 0.6394, 0.834]], "relaxed_in": "r²SCAN", "starting_structure": "a calculated one from the Materials Project", "slab": {"atoms": 112, "thickness_A": 13.1, "surface_cell": {"a": 5.18, "b": 18.3, "gamma": 95.3}}}, "ground_state": {"method": "r²SCAN", "program": "dft", "energy_above_hull_meV_per_atom": 0, "magnetic_order": "none"}, "notes_on_the_results": {"notes": ["More than 3.5 Å below the face, neighbouring atoms move 0.7 Å against each other as the slab relaxes, so it may no longer be a piece of this crystal. So its figures are unreliable, and none is given as a value."], "on_the_method": {"known_error": "None applies, since it gives no value."}}, "run_times": {"this_property": ["The learned potential PET-OMat, first guess at the structure, which DFT may not use (56 atoms): 49 s on 4 vCPUs (AMD EPYC).", "The learned potential PET-OMat, screening and relaxations of candidate slabs, 4 runs: from 6.8 min (at most 128 atoms, 1 face) to 23 min (at most 128 atoms, 6 faces) on 16 vCPUs, summing to 62 min.", "r²SCAN relaxation in a fixed cell, 6 runs (cell with vacuum): from 57 s (168 atoms, 2 k-points, 12 steps) to 6.2 min (280 atoms, 2 k-points, 14 steps) on 16 vCPUs, summing to 16 min.", "r²SCAN single point, 10 runs: from 15 s (56 atoms, 36 k-points) to 3.4 min (168 atoms, 8 k-points, cell with vacuum) on 16 vCPUs, summing to 12 min.", "r²SCAN single point with band energies, 4 runs: from 6 s (56 atoms, 12 k-points, bands at 1 k-point) to 11 min (280 atoms, 6 k-points, bands at 17 k-points, cell with vacuum) on 16 vCPUs, summing to 15 min.", "HSE06 single point with band energies (56 atoms, 12 k-points, bands at 1 k-point): 29 s on 32 vCPUs (Intel Xeon).", "HSE06 single point (112 atoms, 3 k-points, cell with vacuum): 2.3 min on 16 vCPUs (Intel Xeon).", "Together these used 29 vCPU-hours.", "These runs were for 4 cuts of its faces together."]}}